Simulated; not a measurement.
{"formula": "ErCd3", "space_group": "Cmcm", "property": "dilute substitutional solute", "of": {"solute": "As"}, "method": {"name": "r²SCAN supercell, relaxed in a fixed cell and corrected for its strain", "program": "our DFT code", "known_error": "In pure non-magnetic metals, plain r²SCAN missed 22 measured heats of solution by 0.13 eV on average and up to 0.5, 32 changes of volume by 0.6 Å³ and up to 3.8, with transition metals' the worst, and 18 bindings with a vacancy by 0.07 eV and up to 0.2, and all three heats at saturation were 0.3 to 0.7 eV too high; no compound was checked."}, "notes": ["One atom of As took the place of one of Cd or Er in a supercell of 48 atoms that repeats every 9.6 Å, and the atoms were relaxed in the fixed cell. Each of three unlike sites was calculated.", "No site between the atoms was calculated. Each cell was relaxed again after the As had been pushed 0.3 Å off its place, so that no symmetry could hold it. That gained no more than 0.02 eV. A lower form may still have been missed. Zero-point motion and the entropy of vibrations are left out. The 4f electrons of Er are held in the core, so their moments are left out, and their number can't change.", "An element's sites are numbered in the order in which the structure lists them.", "The remaining notes are on the crystal's structure and ground state.", "Er is calculated as trivalent, with its 4f electrons held in the core, so their moment and levels are left out. Its PAW file is pslibrary's, regenerated with an added f projector that was set by agreement with VASP."], "structure": {"cell": {"a": 7.085, "b": 10.733, "c": 4.796}, "sites": [["Er", "4c", 0, 0.1338, 0.25], ["Cd", "4c", 0, 0.6763, 0.25], ["Cd", "8g", 0.215, 0.4053, 0.25]], "relaxed_in": "r²SCAN", "starting_structure": "a calculated one from the Materials Project"}, "values": {"replaces": "Cd", "site": ["Cd", "8g", 0.215, 0.4053, 0.25], "heat_of_solution_from_its_element_eV": -0.91, "chemical_potential_of_the_replaced_atom_for_that_heat_from_its_element_eV": -0.17, "heat_of_solution_at_saturation_eV": 1.67, "change_of_volume_Å3_per_solute_atom": -2.8}, "ground_state": {"method": "r²SCAN", "program": "our DFT code", "energy_above_hull_meV_per_atom": 0, "magnetic_order_without_4f_moments": "none"}, "notes_on_the_results": {"notes": ["Its heat of solution on Cd2 is −0.91 eV, counted from black As (space group Cmce, not its usual form), so dissolving it gives off heat. That is for the growth of the host that favours the solute most, with a chemical potential, counted from the element at 0 K, of −0.17 eV for Cd, in equilibrium with solid ErCd₂ from the Materials Project. The heat would be −0.64 eV on Cd1 and 0.26 eV on Er, in the growth that favours each. So those differences needn't be site preferences. The As prefers the site of Cd2 to that of Er by 1.60 eV where the host is grown poorest in Cd, and the site of Cd2 to that of Er by 1.03 eV where it is poorest in Er. At saturation the heat on Cd2 is 1.67 eV, with chemical potentials, counted from the elements at 0 K, of −2.44 eV for As and −0.03 eV for Cd, in equilibrium with solid ErCd₅ (structure by analogy) and solid ErAs from the Materials Project. That heat depends on how stable solid ErCd₅ really is, for which only a predicted structure was used. The higher the heat at saturation, the less dissolves.", "With the As on Cd2, relaxing moves the nearest atoms: 7 Cd by between 0.01 Å inwards and 0.21 Å outwards; 4 Er by 0.18 Å inwards on average. The As ends 0.24 Å off the site, and as nearest neighbours has 4 Er at 2.89 to 3.04 Å and 7 Cd at 3.13 to 3.49 Å. By the cell's stress and the host's bulk modulus, each atom of As would shrink the crystal by 2.8 Å³, or 12% of a mean atom's volume. This state has no moments, and no run started with one on the solute.", "On Cd1 the As would change the volume by −2.6 Å³, and has 2 Er at 2.88 Å and 8 Cd at 3.06 to 3.35 Å. On Er it would change the volume by +5.1 Å³, ends 1.08 Å off the site, and has 6 Cd at 2.67 to 3.12 Å and 2 Er at 2.95 Å."]}, "run_times": {"this_property": ["Choice of a supercell: 3 s on 16 vCPUs (AMD EPYC).", "Our DFT code, r²SCAN single point, 2 runs (8 atoms, 768 k-points): 26 to 52 s each on 4 vCPUs.", "Our DFT code, r²SCAN single point, 4 runs: from 11 s (8 atoms, 768 k-points) to 2.7 min (48 atoms, 128 k-points) on 16 vCPUs, summing to 7.7 min.", "Our DFT code, r²SCAN relaxation in a fixed cell, 9 runs (48 atoms, 16 k-points): from 46 s (4 steps) to 2.4 min (5 steps) on 16 vCPUs (Intel Xeon), summing to 12 min.", "Together these used 5.4 vCPU-hours.", "Its runs, timed or not, include those on the perfect crystal, but not any shared ones behind its elements' energies and its competing phases."]}}